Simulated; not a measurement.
{"material": "amorphous Si₇₆Zr₂₄ oxynitride with 76% N", "family": "silicate glasses and oxynitrides", "design": {"base": "Si", "second": "Zr", "second_percent": 24, "third": null, "third_percent": 0, "fourth": null, "fourth_percent": 0, "nitrogen": 76}, "nominal_atomic_percent": {"N": 44.97, "O": 14.2, "Si": 31.03, "Zr": 9.8}, "method": "One cell of this glass, which learned potentials quenched from the melt and DFT then relaxed. One cell's values scatter about the glass's. Springs kept the hot anions from pairing. So fast a quench leaves more disorder than a real glass has, and the composition may really crystallise or unmix. VASP then calculated the cells in r²SCAN+rVV10 at one k-point, without spin. A cell counts as relaxed if no force is over 0.15 eV/Å. A learned potential proposes how the ions follow a strain or a field, and directions in which it slides are pinned. That can leave one cell's modulus a fifth too high. The moduli are Voigt's averages, an upper bound. Neighbours are counted within 1.32 times the cation's usual distance to its three nearest anions, and their means are over the cations. The mean bond length averages each kind of bond's median. The formation energy is from the elements' crystals and molecules, whose runs had their own cutoff and k-meshes, with no correction. The electrons' responses are plain r²SCAN's. The spectrum is of independent electrons on a finer mesh, with the empty bands raised by HSE06's shift. Tauc's line is fitted where α is 30,000 to 200,000 per cm, and no gap is given where it ends well below the cells' lowest transitions. The index is at 633 nm, from ε∞ in a finite field, with that spectrum's dispersion.", "check_against_measurements": {"summary": "Against measurements on dense films and bulk glasses of oxides and oxynitrides, this method's mean error, and its root-mean-square error in a change, were: density 1% low and 5% (45 cases); Young's modulus 18% low and 21% (29 cases); index 1% high and 3% (34 cases); dielectric constant κ 3% low and 37% (76 cases); Tauc gap 13% low and 23% (31 cases, and 1 with no value). Over amorphous materials of all sorts, they were 1% high and 2% for 50 bond lengths, and 1% high and 13% for 53 coordination numbers. No formation energy or thermal conductivity was compared.", "properties": {"density": {"bar": "met", "least_change_taken_as_resolved": "12%"}, "Young's modulus": {"bar": "missed, with an error in a change of 21% (23% among films), against a bar of 11% and 64% for predicting no change", "least_change_taken_as_resolved": "26%"}, "refractive index": {"bar": "missed, with an error in a change of 4.1% among films, against a bar of 3.5% and 19% for predicting no change", "least_change_taken_as_resolved": "7%"}, "dielectric constant κ": {"bar": "missed, with an error in a change of 37% (45% among films), against a bar of 15% and 90% for predicting no change", "least_change_taken_as_resolved": "45%"}, "Tauc gap": {"bar": "missed, with an error in a change of 23%, against a bar of 9% and 39% for predicting no change", "least_change_taken_as_resolved": "26%"}, "mean bond length": {"bar": "missed, with an error in a change of 2.7% among films, against a bar of 2% and 22% for predicting no change", "least_change_taken_as_resolved": "4%"}, "mean coordination number": {"bar": "missed, with an error in a change of 13% (15% among films), against a bar of 10% and 69% for predicting no change", "least_change_taken_as_resolved": "17%"}}}, "atoms_in_the_cell": {"N": 44, "O": 14, "Si": 30, "Zr": 10}, "density_g_per_cm3": 3.792, "youngs_modulus_gpa": 202.881, "mean_coordination": 4.55, "mean_bond_length_angstrom": 1.895, "formation_energy_ev_per_atom": -1.628, "static_dielectric_constant": 12.607, "refractive_index": 2.196, "tauc_gap_ev": 3.584, "bulk_modulus_gpa": 161.34, "shear_modulus_gpa": 78.61, "electronic_dielectric_constant": 4.609, "hse06_gap_between_levels_at_gamma_ev": 3.419, "failures": [], "structure_from_the_learned_potential": {"cubic_cell_side_angstrom": 10.439, "positions_angstrom": {"N": [[6.849, 0.533, 6.052], [2.559, 2.747, 1.314], [2.624, 5.313, 4.735], [4.581, 3.753, 2.796], [5.941, 3.564, 10.26], [2.143, 8.223, 3.94], [10.42, 3.841, 5.458], [2.092, 4.753, 7.307], [10.276, 9.182, 5.821], [9.988, 9.408, 2.893], [2.883, 4.971, 10.007], [5.383, 6.472, 0.841], [7.353, 6.016, 9.508], [9.217, 5.123, 3.491], [7.207, 6.993, 3.404], [4.536, 6.84, 8.378], [8.248, 10.073, 8.057], [3.21, 0.532, 9.966], [5.72, 9.057, 7.259], [6.565, 1.143, 3.322], [0.68, 0.705, 0.46], [3.712, 1.001, 3.452], [3.332, 7.917, 0.089], [6.886, 3.185, 7.496], [8.948, 7.428, 7.816], [9.744, 8.782, 10.265], [9.44, 6.743, 1.557], [1.642, 5.595, 2.114], [5.109, 1.216, 1.347], [7.387, 5.544, 6.269], [5.49, 9.196, 4.307], [7.8, 3.106, 5.085], [9.375, 2.385, 9.047], [4.412, 6.594, 3.776], [4.153, 3.093, 8.019], [7.727, 8.307, 5.819], [10.152, 4.86, 8.488], [1.525, 7.08, 8.821], [4.923, 8.774, 2.1], [5.073, 4.063, 5.465], [1.711, 2.64, 9.085], [2.598, 2.784, 5.532], [7.407, 4.644, 1.557], [5.814, 1.096, 8.907]], "O": [[3.167, 9.344, 8.081], [0.833, 10.43, 8.138], [0.374, 6.4, 6.261], [1.089, 1.318, 3.722], [3.514, 7.742, 6.138], [0.396, 3.982, 0.525], [4.373, 1.254, 6.352], [10.404, 7.12, 3.926], [5.598, 9.356, 10.111], [1.99, 0.32, 5.892], [9.145, 2.545, 2.998], [1.246, 8.278, 1.318], [9.906, 1.396, 6.388], [8.347, 1.087, 0.979]], "Si": [[3.961, 2.306, 2.249], [8.871, 8.878, 6.959], [8.018, 5.913, 2.453], [2.042, 1.644, 0.103], [5.798, 2.858, 8.75], [4.201, 8.248, 7.493], [0.478, 8.669, 4.201], [5.03, 8.062, 0.519], [10.037, 8.406, 1.459], [1.656, 4.243, 5.684], [0.125, 3.471, 9.434], [2.453, 1.321, 4.583], [4.925, 0.431, 10.271], [4.221, 4.811, 4.038], [6.633, 0.104, 7.749], [0.453, 0.158, 6.524], [5.153, 0.004, 3.031], [1.973, 4.372, 0.973], [6.404, 9.331, 5.65], [9.282, 3.599, 4.231], [4.158, 2.878, 6.257], [0.09, 5.974, 2.706], [3.023, 7.009, 4.824], [7.118, 1.563, 4.795], [6.372, 5.198, 0.278], [2.796, 3.938, 8.622], [3.159, 6.599, 9.415], [0.888, 5.919, 7.702], [6.658, 4.069, 6.07], [5.695, 7.74, 3.351]], "Zr": [[9.08, 3.119, 7.158], [6.955, 2.564, 1.61], [9.277, 6.587, 9.638], [9.249, 0.431, 9.735], [8.881, 6.594, 5.389], [1.584, 9.034, 9.774], [2.988, 0.927, 7.822], [10.19, 0.952, 2.308], [6.775, 6.887, 7.755], [2.937, 7.388, 2.124]]}}, "structure_relaxed_by_dft": {"cubic_cell_side_angstrom": 10.435, "positions_angstrom": {"N": [[6.872, 0.516, 6.042], [2.554, 2.742, 1.318], [2.629, 5.308, 4.738], [4.578, 3.751, 2.787], [5.938, 3.562, 10.25], [2.143, 8.224, 3.94], [10.417, 3.85, 5.463], [2.077, 4.753, 7.315], [10.253, 9.201, 5.806], [9.999, 9.417, 2.889], [2.876, 4.977, 10.004], [5.394, 6.479, 0.858], [7.337, 6.014, 9.503], [9.217, 5.117, 3.491], [7.219, 6.987, 3.422], [4.545, 6.85, 8.383], [8.245, 10.055, 8.053], [3.209, 0.534, 9.96], [5.709, 9.063, 7.246], [6.578, 1.124, 3.31], [0.693, 0.67, 0.454], [3.709, 0.993, 3.459], [3.333, 7.921, 0.082], [6.861, 3.151, 7.478], [8.967, 7.413, 7.835], [9.725, 8.787, 10.268], [9.433, 6.742, 1.558], [1.65, 5.599, 2.116], [5.099, 1.207, 1.359], [7.421, 5.504, 6.303], [5.515, 9.187, 4.292], [7.798, 3.101, 5.075], [9.367, 2.397, 9.035], [4.417, 6.585, 3.774], [4.141, 3.082, 8.013], [7.711, 8.259, 5.849], [10.144, 4.863, 8.489], [1.531, 7.096, 8.81], [4.931, 8.773, 2.096], [5.073, 4.056, 5.454], [1.707, 2.643, 9.093], [2.598, 2.781, 5.538], [7.402, 4.641, 1.553], [5.825, 1.098, 8.921]], "O": [[3.168, 9.355, 8.069], [0.821, 10.434, 8.129], [0.377, 6.412, 6.256], [1.085, 1.362, 3.707], [3.526, 7.72, 6.136], [0.393, 3.975, 0.538], [4.38, 1.233, 6.347], [10.398, 7.122, 3.921], [5.596, 9.356, 10.106], [1.978, 0.322, 5.877], [9.119, 2.546, 2.994], [1.247, 8.263, 1.32], [9.898, 1.426, 6.393], [8.344, 1.107, 0.964]], "Si": [[3.955, 2.298, 2.254], [8.874, 8.861, 6.961], [8.019, 5.908, 2.45], [2.037, 1.642, 0.105], [5.783, 2.851, 8.742], [4.199, 8.254, 7.484], [0.478, 8.672, 4.2], [5.028, 8.061, 0.511], [10.03, 8.408, 1.458], [1.657, 4.246, 5.687], [0.126, 3.476, 9.436], [2.447, 1.327, 4.58], [4.921, 0.434, 10.268], [4.222, 4.805, 4.035], [6.631, 0.109, 7.748], [0.436, 0.175, 6.515], [5.156, 10.434, 3.021], [1.98, 4.37, 0.977], [6.412, 9.32, 5.644], [9.283, 3.591, 4.234], [4.16, 2.867, 6.25], [0.093, 5.972, 2.708], [3.022, 7.003, 4.818], [7.132, 1.545, 4.787], [6.358, 5.194, 0.279], [2.79, 3.939, 8.623], [3.146, 6.609, 9.4], [0.884, 5.936, 7.705], [6.653, 4.056, 6.061], [5.703, 7.728, 3.34]], "Zr": [[9.062, 3.154, 7.172], [6.964, 2.562, 1.616], [9.26, 6.581, 9.656], [9.234, 0.422, 9.716], [8.888, 6.561, 5.377], [1.597, 9.069, 9.78], [2.971, 0.934, 7.81], [10.187, 0.96, 2.302], [6.782, 6.898, 7.749], [2.936, 7.4, 2.118]]}}, "run_times": ["melt and quench on the learned potential PET-MAD-S 1.6 (with VASP's single points, to correct its pressure), 6 runs (98 atoms): 4,776 to 6,876 s each on 4 vCPUs (AMD EPYC, Intel Xeon).", "r²SCAN+rVV10 relaxation in VASP, 6 runs (98 atoms): 197 to 542 s each on 16 vCPUs (AMD EPYC, Intel Xeon).", "r²SCAN response to a field in VASP, 4 runs (98 atoms): 767 to 1,526 s each on 16 vCPUs (AMD EPYC, Intel Xeon).", "r²SCAN+rVV10 force constants in VASP, 4 runs (98 atoms): 515 to 643 s each on 16 vCPUs (AMD EPYC).", "r²SCAN+rVV10 elastic constants in VASP, 6 runs (98 atoms): 621 to 1,432 s each on 16 vCPUs (AMD EPYC, Intel Xeon).", "HSE06 levels in VASP, 4 runs (98 atoms): 146 to 770 s each on 16 vCPUs (AMD EPYC, Intel Xeon).", "r²SCAN optical spectrum in VASP, 4 runs (98 atoms): 420 to 660 s each on 16 vCPUs (AMD EPYC, Intel Xeon)."]}